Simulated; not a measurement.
{"formula": "ScNi2Si3", "space_group": "I4/mmm", "property": "shifts of the vibrations at Γ with pressure", "method": {"name": "harmonic modes at Γ, from force constants by displacements in r²SCAN, in cells with 2% less and more volume, with the shape and atoms relaxed, in the same magnetic order", "program": "The DFT code, with our own scripts for the modes and their slopes", "known_error": "In our only test on a metal, Sb, the slope was nearly twice the measured one, while in 14 insulators without moments, half of 62 measured slopes, all under 10 cm⁻¹ per GPa, were met within 0.4."}, "notes": ["A Grüneisen parameter is −d ln ν/d ln V, and a slope is that times the frequency over the bulk modulus, both at zero pressure and 0 K.", "In our tests, two codes' Grüneisen parameters differed by up to 0.15 for lines above 170 cm⁻¹, and mostly by up to 0.4 for those from 90 to 150, and none under 90 was compared. For a line near 90 cm⁻¹ that pressure softens fast, they were −5.9 and −4.4.", "In our tests on 20 non-magnetic metals in r²SCAN, 1.5 times the k-points along each axis changed the highest line's Grüneisen parameter by 3% or less in 18, and by 10 and 14% in the other two.", "The k-points can move a metal's low modes far: in our tests a denser mesh raised one by half in one metal, and made a large imaginary one real in another."], "caution": "Some of these results are doubtful; see the notes after them.", "structure": {"cell": {"a": 3.773, "c": 23.647}, "sites": [["Sc", "4e", 0, 0, 0.1499], ["Ni", "4d", 0, 0.5, 0.25], ["Ni", "4e", 0, 0, 0.4005], ["Si", "4e", 0, 0, 0.3061], ["Si", "8g", 0, 0.5, 0.05]], "relaxed_in": "r²SCAN", "starting_structure": "a calculated one from the Materials Project"}, "values": {"highest_mode_slope_cm-1_per_GPa": 4.6, "highest_mode_gruneisen_parameter": 1.47, "least_gruneisen_parameter_of_modes_from_50_cm-1": 0.0, "modes": [{"frequency_cm-1": 109, "symmetry": "Eg", "allowed_in": "Raman", "gruneisen_parameter": 0.0, "slope_cm-1_per_GPa": 0.0, "kinetic_energy_and_motion": "Si 45%, Ni 38%, Sc 17%"}, {"frequency_cm-1": 111, "symmetry": "Eu", "allowed_in": "infrared", "gruneisen_parameter": 1.3, "slope_cm-1_per_GPa": 0.9, "kinetic_energy_and_motion": "Ni 63%, Si 36%"}, {"frequency_cm-1": 147, "symmetry": "Eg", "allowed_in": "Raman", "gruneisen_parameter": 2.9, "slope_cm-1_per_GPa": 2.9, "kinetic_energy_and_motion": "Si 59%, Ni 37%; stretches Si–Si"}, {"frequency_cm-1": 154, "symmetry": "Eu", "allowed_in": "infrared", "gruneisen_parameter": 3.5, "slope_cm-1_per_GPa": 3.7, "kinetic_energy_and_motion": "Si 67%, Ni 29%; stretches Si–Si"}, {"frequency_cm-1": 171, "symmetry": "A1g", "allowed_in": "Raman", "gruneisen_parameter": 2.12, "slope_cm-1_per_GPa": 2.5, "kinetic_energy_and_motion": "Sc 96%"}, {"frequency_cm-1": 179, "symmetry": "Eg", "allowed_in": "Raman", "gruneisen_parameter": 1.53, "slope_cm-1_per_GPa": 1.9, "kinetic_energy_and_motion": "Sc 45%, Si 38%, Ni 17%"}, {"frequency_cm-1": 193, "symmetry": "A2u", "allowed_in": "infrared", "gruneisen_parameter": 1.6, "slope_cm-1_per_GPa": 2.1, "kinetic_energy_and_motion": "Ni 66%, Si 25%"}, {"frequency_cm-1": 198, "symmetry": "B1g", "allowed_in": "Raman", "gruneisen_parameter": 1.89, "slope_cm-1_per_GPa": 2.5, "kinetic_energy_and_motion": "Ni 100%"}, {"frequency_cm-1": 203, "symmetry": "A2u", "allowed_in": "infrared", "gruneisen_parameter": 1.98, "slope_cm-1_per_GPa": 2.7, "kinetic_energy_and_motion": "Sc 72%, Ni 15%"}, {"frequency_cm-1": 205, "symmetry": "Eu", "allowed_in": "infrared", "gruneisen_parameter": 2.06, "slope_cm-1_per_GPa": 2.9, "kinetic_energy_and_motion": "Sc 71%, Ni 19%"}, {"frequency_cm-1": 227, "symmetry": "Eg", "allowed_in": "Raman", "gruneisen_parameter": 2.04, "slope_cm-1_per_GPa": 3.1, "kinetic_energy_and_motion": "Ni 64%, Sc 28%"}, {"frequency_cm-1": 230, "symmetry": "A1g", "allowed_in": "Raman", "gruneisen_parameter": 1.56, "slope_cm-1_per_GPa": 2.4, "kinetic_energy_and_motion": "Ni 77%, Si 19%"}, {"frequency_cm-1": 270, "symmetry": "B2u", "allowed_in": "neither Raman nor infrared", "gruneisen_parameter": 0.92, "slope_cm-1_per_GPa": 1.7, "kinetic_energy_and_motion": "Si 100%"}, {"frequency_cm-1": 326, "symmetry": "A2u", "allowed_in": "infrared", "gruneisen_parameter": 1.2, "slope_cm-1_per_GPa": 2.6, "kinetic_energy_and_motion": "Ni 50%, Si 50%; stretches Ni–Si"}, {"frequency_cm-1": 354, "symmetry": "Eu", "allowed_in": "infrared", "gruneisen_parameter": 1.58, "slope_cm-1_per_GPa": 3.8, "kinetic_energy_and_motion": "Si 78%, Ni 16%; stretches Ni–Si"}, {"frequency_cm-1": 359, "symmetry": "Eg", "allowed_in": "Raman", "gruneisen_parameter": 1.68, "slope_cm-1_per_GPa": 4.1, "kinetic_energy_and_motion": "Si 75%, Ni 19%; stretches Ni–Si"}, {"frequency_cm-1": 414, "symmetry": "Eg", "allowed_in": "Raman", "gruneisen_parameter": 1.42, "slope_cm-1_per_GPa": 4.0, "kinetic_energy_and_motion": "Si 75%, Ni 25%; stretches Ni–Si and Si–Si"}, {"frequency_cm-1": 417, "symmetry": "Eu", "allowed_in": "infrared", "gruneisen_parameter": 1.51, "slope_cm-1_per_GPa": 4.2, "kinetic_energy_and_motion": "Si 74%, Ni 25%; stretches Ni–Si and Si–Si"}, {"frequency_cm-1": 423, "symmetry": "A2u", "allowed_in": "infrared", "gruneisen_parameter": 1.81, "slope_cm-1_per_GPa": 5.2, "kinetic_energy_and_motion": "Si 79%, Ni 21%; stretches Ni–Si"}, {"frequency_cm-1": 424, "symmetry": "A1g", "allowed_in": "Raman", "gruneisen_parameter": 2.05, "slope_cm-1_per_GPa": 5.9, "kinetic_energy_and_motion": "Si 86%; stretches Ni–Si"}, {"frequency_cm-1": 446, "symmetry": "B1g", "allowed_in": "Raman", "gruneisen_parameter": 1.41, "slope_cm-1_per_GPa": 4.2, "kinetic_energy_and_motion": "Si 100%; stretches Si–Si"}, {"frequency_cm-1": 468, "symmetry": "A1g", "allowed_in": "Raman", "gruneisen_parameter": 1.47, "slope_cm-1_per_GPa": 4.6, "kinetic_energy_and_motion": "Si 94%; stretches Si–Si"}], "bulk_modulus_GPa": 148, "percent_change_of_axes_for_1_percent_of_volume": {"a": 0.4, "c": 0.19}}, "ground_state": {"method": "r²SCAN", "program": "dft", "energy_above_hull_meV_per_atom": 12, "magnetic_order": "ferromagnetic", "kind_of_order_is_decided_in_this_method": false}, "notes_on_the_results": {"notes": ["If it's really a metal, free electrons largely hide the infrared lines.", "A separate calculation of its harmonic spectrum, by frozen waves, found no imaginary mode at its own wavevectors.", "The remaining notes are on the crystal's structure and ground state.", "The magnetic order is undecided, since the lowest states are too close to rank with confidence. DFT often gives a metal weak moments that the real one lacks, so this one's may not be real."]}, "run_times": {"this_property": ["r²SCAN relaxation in a fixed cell, 7 runs (12 atoms, 675 k-points, spin-polarised): from 17 s (3 steps) to 30 s (4 steps) on 16 vCPUs, summing to 2.7 min.", "r²SCAN finite-difference Γ-point phonons with their ground state, 3 runs (12 atoms, 675 k-points, spin-polarised): 8.8 to 11 min each on 16 vCPUs (AMD EPYC), summing to 29 min.", "Together these used 8.4 vCPU-hours."]}}